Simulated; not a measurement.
{"formula": "Ba4Sr3Au", "space_group": "P4/mmm", "property": "plasma frequency and Fermi velocity", "method": {"name": "r²SCAN", "program": "The DFT code and BoltzTraP2 26.3.1", "known_error": "In our tests on 28 metals, its plasma frequencies missed the measured ones by 13% in the median and were mostly too high, most of all in the magnets Fe and FeSn, at 1.7 and 2.6 times the measured."}, "notes": ["BoltzTraP2 interpolated the bands from 366 irreducible k-points. The sums over the Fermi surface are at 300 K, without spin–orbit coupling. The plasma frequency is Drude's, unscreened. All electrons are taken to have one mean free path λ, which isn't calculated. Correlations that make electrons heavier are left out.", "These are the figures of the magnetic order that is given, and can change much with that order.", "The remaining notes are on the crystal's structure and ground state.", "r²SCAN can give a metal moments that are too large, or that the real one lacks, and can choose the wrong order."], "caution": "The crystal's structure or ground state is in some doubt; see the notes after the results.", "values": {"plasma_frequency_eV": 2.12, "rms_fermi_velocity_1e5_m_per_s": 3.48, "resistivity_times_mean_free_path_1e-16_ohm_m2": 42.8, "lowest_plasma_frequency_eV": 0.94, "highest_plasma_frequency_eV": 2.5, "resistivity_times_mean_free_path_along_best_axis_1e-16_ohm_m2": 31.0, "resistivity_times_mean_free_path_along_worst_axis_1e-16_ohm_m2": 177, "spin_polarisation_of_current_percent": -16}, "structure": {"cell": {"a": 4.15, "c": 24.647}, "sites": [["Ba", "2g", 0, 0, 0.1403], ["Ba", "2g", 0, 0, 0.4245], ["Sr", "1c", 0.5, 0.5, 0], ["Sr", "2h", 0.5, 0.5, 0.2795], ["Au", "1d", 0.5, 0.5, 0.5]], "relaxed_in": "r²SCAN", "starting_structure": "a calculated one from the Alexandria database"}, "ground_state": {"method": "r²SCAN", "program": "dft", "energy_above_hull_meV_per_atom": 36, "magnetic_order": "ferromagnetic", "kind_of_order_is_decided_in_this_method": false}, "notes_on_the_results": {"notes": ["The plasma frequency is 2.50 eV in the ab plane and 0.94 along c, with a root mean square of 2.12.", "The resistivity times λ is 31.0 × 10⁻¹⁶ Ω m² in the ab plane and 177 along c, with a harmonic mean of 42.8.", "The mean plasma frequency is 1.37 eV for the majority spin and 1.61 eV for the minority spin, which add in squares. In these sums the two spins have 0.38 and 0.37 states per eV and atom, with root-mean-square velocities of 3.19 and 3.75 × 10⁵ m/s. With one relaxation time, the current's spin polarisation is 16%, in favour of the minority spin.", "The remaining notes are on the crystal's structure and ground state.", "The magnetic order is undecided, since a rougher run with opposed spins, which are slight within the atomic spheres, ended near or below parallel spins and wasn't followed up."]}, "run_times": {"this_property": ["r²SCAN single point with band energies, 7 runs (8 atoms, 200 k-points, spin-polarised): from 25 s (bands at 156 k-points) to 71 s (bands at 63 k-points) on 16 vCPUs (AMD EPYC), summing to 5.2 min.", "BoltzTraP2, band interpolation and Boltzmann transport, 4 runs (8 atoms): from 4 s (17 bands, 36 irreducible k-points) to 8 s (18 bands, 366 irreducible k-points) on 4 vCPUs (AMD EPYC), summing to 24 s.", "Together these used 85 vCPU-minutes."]}}